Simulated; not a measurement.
{"step": "SiF2I2* → SiF2I* + I*", "face": "ZrSi₂(021)", "about": "Part of a network of reactions for the thermal atomic layer deposition of ZrSi2 on itself. The slab was cut from the crystal at rev-vdW-DF2's lattice (a = 3.698, b = 14.789, c = 3.674 Å), and is 8.9 Å thick, with its lowest 56% of atoms held and Si outermost. In rev-vdW-DF2 it had the lowest surface energy, by only 2.8%, of 36 endings of 9 low-index faces that aren't polar, each in its smallest cell, at chemical potentials midway between those of the film's equilibria with its two neighbouring solids. In rev-vdW-DF2's tests of this slab with Cl, CO and an adatom, a finer k-mesh than the energies' moved an energy of adsorption by up to 0.02 eV (1.3%), a wider cell (where the site was the same) by 0.03 eV (2.3%), and more held layers by 0.10 eV (7.1%), where the percentages are of those energies' mean size. By rev-vdW-DF2's static energies this ending would take up more Si even at the film's Si-poor limit, so a lone fragment here binds to a face that would probably be partly covered.", "method": "Plane-wave PAW DFT in our DFT code. rev-vdW-DF2 made the structures and vibrations, from starts that learned potentials proposed, and r²SCAN+rVV10, optB88-vdW and RPBE are single points on those structures. optB88-vdW is close kin to rev-vdW-DF2, so their agreement shows little, and RPBE has no dispersion, so it binds large fragments too weakly. A star marks what is adsorbed. Each fragment is alone in its cell on a clean face, where a film that grows is crowded and rough. Energies are electronic, with no zero-point energy unless they say so. The slab is Zr18Si36, with its lowest 30 atoms held, in a cell of 0.92 nm² by 27.5 Å, with a dipole correction. Its k-mesh is 2×2 shifted for structures and 3×3 for energies, which are extrapolated from a Gaussian smearing of 0.2 eV. Each energy had a search for lower electronic states. rev-vdW-DF2's also tested for a magnet, and the other methods have spin only where it found one. Wavenumbers are with the slab held still, so by the reduced mass the stretch of a bond to one of its atoms is too low, by up to about half where that atom is much the lighter. Reactants and products are each at their lowest found, and apart, from runs that aren't among those timed here. For a metal complex that any cycle doses, a whole silane, H2, O2, O3 and N2O, that is only among the forms in which it lands from the gas. Free molecules and solids were relaxed in rev-vdW-DF2 too, in cells and meshes of their own, and each method has one cutoff for them and the slab. Atoms count as bonded within 1.22 times the sum of their covalent radii plus 0.1 Å, and hollows of different stacking aren't told apart.", "search": "The learned potential PET-MAD began 18 scans and 40 guesses with the bonds half made, and refined the lowest, which it also tried at 24 other places. Another learned potential climbed from 32 copies of the lowest tops. DFT tried 4 of the lowest paths, and a lower one may exist. Moves between sites and conformers are taken to be faster than the step. One calculator jumped between all these structures, which is the likely cause of any warning on its trajectory's energy.", "known_errors": ["Against 15 barriers of small molecules on Ru, Rh, Ir and NiAl, derived from measurements (three are those of functionals that match molecular beams, one of them RPBE), the mean absolute error was 0.41 eV (46% of the mean size) in rev-vdW-DF2, 0.50 (55%) in r²SCAN+rVV10, 0.35 (39%) in optB88-vdW and 0.16 (18%) in RPBE. On average rev-vdW-DF2 put the 7 from the gas 0.56 eV (77%) too low, the 5 splittings on the surface 0.29 eV (31%) too low and the 3 recombinations 0.28 eV (22%) too high. In rev-vdW-DF2, 29 differences between them of over 0.2 eV (0.87 on average) were 58% off, and 86% had the right sign. So rev-vdW-DF2 missed our pass mark (0.2 eV and 25%, with differences under 50% off and 85% right in sign). RPBE met it. Trends between faces are barely tested. No measured case had a halogen, a precursor or a large ligand, or was on Mo or a silicide.", "A random 162 steps were searched again on PET-MAD alone, about three times as hard and from another seed. In rev-vdW-DF2 its top was over 0.1 eV lower (about 14% of a typical barrier) in 24, and that much higher in 11. Only 10 of the lower ones were converged saddles that lead to the products, and those were at most 0.5 eV lower.", "As a test of the program alone, VASP made r²SCAN+rVV10 single points on the same structures for 1099 steps of smaller fragments without spin. Its barriers differed from our DFT code's by a mean 0.004 eV (0.6% of their mean size), and by at most 0.03."], "outcome": "The top is a saddle that was converged on DFT's forces, with a negative curvature along its mode. DFT relaxations from its two sides gave the structures before and after it. Those could stop at 0.05 eV/Å, so either may be a shelf and no true minimum. The saddle's mode hardly changes the reacting Si–I distance, so it's mainly another motion, such as a turn, a slide or an approach to the slab.", "top_above_the_reactants_eV": {"rev-vdW-DF2": 0.02, "r²SCAN+rVV10": 0.07, "optB88-vdW": 0.04, "RPBE": 0.19, "range": "0.17 eV, of values near zero (0.05 eV without RPBE)"}, "top_above_the_free_molecule_eV": {"rev-vdW-DF2": -0.58, "r²SCAN+rVV10": -0.49, "optB88-vdW": -0.64, "RPBE": 0.45, "range": "1.09 eV, 202% of their mean size (0.15 eV without RPBE)", "signs": "differ, but only by RPBE's"}, "reaction_energy_eV": {"rev-vdW-DF2": -1.72, "r²SCAN+rVV10": -1.93, "optB88-vdW": -1.66, "RPBE": -1.43, "range": "0.50 eV, 30% of their mean size (0.27 eV without RPBE)", "signs": "agree"}, "rates": {"about": "By transition-state theory, at kT/h over the highest in free energy of the top and the two sides, with no tunnelling, diffusion or count of equivalent paths. Where two fragments meet, a constant is per site, and is to be multiplied by both coverages. The adsorbate's atoms vibrate harmonically on a rigid slab, with imaginary modes and those under 50 cm⁻¹ raised to that, which understates the entropy of what is loosely bound.", "°C": [200, 300, 400], "forward": {"rev-vdW-DF2_zero_point_change_to_the_top_eV": -0.01, "rev-vdW-DF2_prefactor_over_the_top_at_300_°C_per_s": "1.7e+12", "log10_rate_constant_per_s": {"rev-vdW-DF2": [12.1, 12.1, 12.1], "r²SCAN+rVV10": [11.6, 11.7, 11.8], "optB88-vdW": [11.9, 12.0, 12.0], "RPBE": [10.3, 10.6, 10.9], "range": [1.8, 1.5, 1.2], "range_without_RPBE": [0.5, 0.4, 0.3]}}, "backward": {"rev-vdW-DF2_zero_point_change_to_the_top_eV": -0.01, "rev-vdW-DF2_prefactor_over_the_top_at_300_°C_per_s": "2.5e+12", "log10_rate_constant_per_s": {"rev-vdW-DF2": [-6.1, -2.9, -0.6], "r²SCAN+rVV10": [-8.8, -5.1, -2.5], "optB88-vdW": [-5.6, -2.5, -0.2], "RPBE": [-4.9, -1.8, 0.3], "range": [3.9, 3.3, 2.8], "range_without_RPBE": [3.2, 2.6, 2.3]}}, "from_the_gas": {"about": "Of an ideal gas that is trapped at every collision, and then either leaves or takes this step, on 15 sites a nm².", "collisions_per_site_and_s_at_10_Pa": [4500.0, 4100.0, 3800.0], "log10_chance_per_collision": {"rev-vdW-DF2": [0.0, -0.2, -0.5], "r²SCAN+rVV10": [-0.3, -0.7, -1.1], "optB88-vdW": [0.0, -0.1, -0.3], "RPBE": [-9.9, -8.9, -8.1], "range": [9.9, 8.8, 7.8], "range_without_RPBE": [0.3, 0.6, 0.8]}}}, "in_rev-vdW-DF2": {"apart": {"SiF2I2*": "I to 1 Zr", "SiF2I*": "Si to 1 Si; I to 1 Zr", "I*": "I to 1 Si and 1 Zr"}, "along_the_path": {"before": {"eV_against_the_top_on_the_structures_mesh": -0.02, "parting_Si2–I5_Å": 2.54, "bonded": "I to 1 Zr"}, "top": {"eV_against_the_top_on_the_structures_mesh": 0.0, "parting_Si2–I5_Å": 2.56, "bonded": "I to 1 Zr (×2)"}, "after": {"eV_against_the_top_on_the_structures_mesh": -1.25, "parting_Si2–I5_Å": 4.66, "bonded": "Si to 1 Si; I to 1 Zr; I to 1 Si and 1 Zr"}}, "at_the_top": {"bonds_to_the_slab_Å": {"I4–Zr(s)": [3.57], "I5–Zr(s)": [3.09]}, "own_bonds_Å": {"F1–Si2": 1.6, "Si2–F3": 1.6, "Si2–I4": 2.51, "Si2–I5": 2.56}, "bader_charge_e": -0.13, "bader_charges_e": {"F1": -0.85, "Si2": 2.22, "F3": -0.84, "I4": -0.36, "I5": -0.3}, "work_function_eV": {"clean": 4.95, "with_it": 4.86}, "d_band_centre_of_the_bonded_atoms_when_clean_eV": 1.3, "largest_move_of_a_slab_atom_Å": 0.11, "wavenumbers_cm-1": "4 26 28 32 44 56 91 136 145 149 173 327 386 820 894", "structure_Å": "F1 0.00 0.00 3.42; Si2 -0.79 -1.38 3.28; F3 -1.00 -1.94 4.76; I4 -3.06 -0.89 2.35; I5 0.72 -3.05 2.05; Zr(s) -2.73 -0.84 -1.20; Zr(s) 0.18 -2.78 -0.98"}}, "notes": ["SiF2I2* is taken as it lands from the gas, with no full bond from its Si to the slab. A form with one may be much lower, and may be the one in which it lands on another face.", "In RPBE the reactant lies above the free molecule at this structure, so that method's rates here mean little."], "doubts": ["Some of these results are doubtful; see the notes after them."], "notes_on_the_results": {"doubts": ["On a rigid slab the saddle has no imaginary mode, so its lowest one is left out of the rates."]}, "run_times": ["a search for a fragment's poses with the learned potential PET-MAD (59 atoms): 301 s on 16 vCPUs (AMD EPYC).", "a search for a step's saddles with the learned potential PET-MAD (59 atoms): 980 s on 16 vCPUs (AMD EPYC).", "rev-vdW-DF2 search for a saddle and its ends in our DFT code, with the learned potential PET-MAD choosing the steps, 2 runs (59 atoms): 489 to 1,471 s each on 16 vCPUs (Intel Xeon).", "rev-vdW-DF2 relaxation of a slab in our DFT code (54 atoms): 18 s on 16 vCPUs (AMD EPYC).", "rev-vdW-DF2 single point on a slab in our DFT code, with a search for lower electronic states, 3 runs (54 to 59 atoms): 10 to 330 s each on 16 vCPUs (AMD EPYC, Intel Xeon).", "r²SCAN+rVV10 single point on a slab in our DFT code, with a search for lower electronic states, 2 runs (54 to 59 atoms): 103 to 227 s each on 16 vCPUs (Intel Xeon).", "optB88-vdW single point on a slab in our DFT code, with a search for lower electronic states, 2 runs (54 to 59 atoms): 59 to 75 s each on 16 vCPUs (Intel Xeon).", "RPBE single point on a slab in our DFT code, with a search for lower electronic states, 2 runs (54 to 59 atoms): 35 to 42 s each on 16 vCPUs (Intel Xeon).", "searches for saddles and their ends with a learned potential, and not DFT (59 atoms): 19 s on one shared H100.", "rev-vdW-DF2 force constants of an adsorbate by finite differences in our DFT code (59 atoms): 630 s on 16 vCPUs (Intel Xeon)."]}